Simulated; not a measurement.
{"material": "amorphous Sb₁₀Te₇₅Se₁₅", "nominal_atomic_percent": {"Sb": 10.0, "Se": 15.0, "Te": 75.0}, "how_its_cells_were_made": "A learned potential (a NEP) cooled 6 melts of about 100 atoms (starting temperature 1200 K) at 0.7 to 2.1 K/ps, under 0.3 GPa, and another, PET-MAD, annealed them. VASP, in r²SCAN+rVV10 without spin, then relaxed each glass's atoms and volume at 0 K. The melts were cooled under a load, which was chosen to bring six trial glasses near their measured densities. So fast a quench leaves more disorder than a real glass has, and the composition may really crystallise or unmix.", "cells": 6, "density": {"method": "The volume that VASP's r²SCAN+rVV10 gave after the learned potential's quench.", "known_error": "It was about 4% under the measured density in 32 chalcogenide glasses and films.", "g_per_cm3": 5.68}, "thermal_conductivity": {"method": "Calculated by the harmonic theory of Allen and Feldman, in r²SCAN+rVV10 without spin, by our plane-wave PAW DFT code. That relaxed each cell's atoms again at its volume, to 0.003 eV/Å, and found its force constants by perturbation theory, at 300 eV and Γ. They were interpolated to 4×4×4 wavevectors. The long-ranged forces of the Born charges are left out in every cell, where the filled and empty levels at that k-point, which may be a defect's, lie within 0.5 eV, and the levels there are smeared by 0.05 eV. A mode's diffusivity sums its couplings to the others by the heat flux, and we gave that sum's delta function a Gaussian's standard deviation of 0.26 to 0.27 meV, which is four spacings of the lower half of the modes. The modes have Bose–Einstein statistics, and the structure is frozen at every temperature. Anharmonicity, the long free paths of sound waves, any electrons' heat and a film's interfaces are left out.", "known_error": "It usually reads low, and it failed its check on changes. For about 35 chalcogenide glasses and films at room temperature, it gave a median of about 0.75 of the measured value, and 0.6 to 1.15 for eight in ten. Most bulk selenides read about 0.7, as did Ge₂Sb₂Te₅, the best-measured film, while one laboratory's films and two Te-rich glasses mostly read high. It followed the changes among bulk Ge–Ga–Se glasses, but among like tellurides it did worse than assuming none. Other temperatures are unchecked, and many such glasses soften or crystallise below 600 K.", "numerical_tests": "In tests on about ten chalcogenide cells, another k-point moved the value at 300 K by up to 4%, and the recommended 500 eV by about 1% at most. Leaving out the Born charges' forces lowered it by 2 to 6%. VASP's force constants, with our own sum, gave 7% more in one cell. Twice the atoms moved GeSe₂'s by −1 ± 3%.", "cautions": ["Some of these results are doubtful; see the notes after them."], "at_300_k_w_per_m_k": 0.148, "its_standard_error_over_the_cells": 0.004, "by_cell_at_300_k_w_per_m_k": {"1": 0.138, "2": 0.161, "3": 0.158, "4": 0.142, "5": 0.138, "6": 0.153}, "thermal_diffusivity_at_300_k_mm2_per_s": 0.128, "by_temperature_w_per_m_k": {"100 K": 0.14, "150 K": 0.145, "200 K": 0.147, "250 K": 0.148, "300 K": 0.148, "400 K": 0.149, "500 K": 0.149, "600 K": 0.149}, "notes_on_the_results": {"cautions": ["In cells 2, 3 and 6, some interpolated modes away from Γ are imaginary, and are left out.", "In cells 3 and 6, halving or doubling the Gaussian changes the value at 300 K by 12 to 15%.", "In cells 3 and 6, halving or doubling the Gaussian changes the value at 100 K by 13 to 16%."]}}, "minimum_thermal_conductivity": {"method": "Cahill and Pohl's formula, for comparison, with the speeds of sound from Voigt's averages of VASP's r²SCAN+rVV10 elastic constants. For those a learned potential proposed how the ions follow a strain.", "known_error": "It reads high. For about 35 chalcogenides, the value at 300 K was a median 1.3 times the measured one, and 1.1 to 2.1 for eight in ten. Such cells' Young's moduli average about 14% under the measured ones, so the speeds are probably a little low.", "longitudinal_and_transverse_speeds_km_per_s": [2.19, 1.17], "at_300_k_w_per_m_k": 0.23, "at_high_temperature_w_per_m_k": 0.24}, "thermodynamics": {"method": "Our harmonic sums over the same r²SCAN+rVV10 modes of our DFT code, at constant volume.", "known_error": "They weren't checked against measurements. They leave out anharmonicity, expansion, the glass transition and the configurational entropy.", "heat_capacity_j_per_g_k": {"100 K": 0.176, "150 K": 0.192, "200 K": 0.199, "250 K": 0.202, "300 K": 0.204, "400 K": 0.206, "500 K": 0.207, "600 K": 0.207}, "vibrational_entropy_at_300_k_j_per_k_and_mole_of_atoms": 50.8, "zero_point_energy_mev_per_atom": 16.9}, "vibrations": {"method": "Our sums over the same harmonic r²SCAN+rVV10 modes and Allen–Feldman diffusivities of our DFT code, with the cells pooled. A participation ratio is 1 where all atoms share a mode's energy equally.", "known_error": "They weren't checked against measurements. In four cells of various glasses, VASP's wavenumbers agreed within about 5 cm⁻¹ (root mean square). So small a cell describes the lowest band poorly, and overstates a localised mode's participation ratio.", "columns": ["per cent of the modes", "their mean diffusivity in mm²/s", "per cent of the conductivity at 300 K", "their mean participation ratio at Γ"], "by_wavenumber_per_cm": {"0 to 20": [4.3, 0.462, 15.7, 0.45], "20 to 40": [13.7, 0.256, 28.0, 0.49], "40 to 60": [16.7, 0.179, 23.8, 0.49], "60 to 80": [15.6, 0.125, 15.5, 0.43], "80 to 100": [11.9, 0.082, 7.7, 0.31], "100 to 120": [7.7, 0.057, 3.4, 0.21], "120 to 140": [7.7, 0.043, 2.5, 0.19], "140 to 160": [9.3, 0.032, 2.3, 0.17], "160 to 180": [6.9, 0.02, 1.0, 0.11], "180 to 200": [3.1, 0.006, 0.1, 0.05], "200 to 220": [2.4, 0.003, 0.1, 0.04], "220 to 240": [0.5, 0.0, 0.0, 0.02], "240 to 260": [0.1, 0.0, 0.0, 0.02]}}, "notes_on_the_results": {"remarks": ["1 of the 6 melts showed Bragg peaks at first, and ended amorphous only when cooled again, faster."]}, "run_times": ["r²SCAN+rVV10 relaxation, perturbation theory and Allen–Feldman sums in our DFT code, 6 runs (100 atoms): 3,089 to 3,661 s each on 16 vCPUs (AMD EPYC)."]}